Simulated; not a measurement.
{"formula": "RbLiHfS3", "space_group": "Cmcm", "property": "point defect", "of": {"defect": "interstitial H"}, "method": {"name": "HSE06 supercell at one k-point, with the atoms held where r²SCAN left them after a search in PBEsol, and corrected for its size", "program": "VASP 6.6.1, with our DFT code for the band gap and the permittivities, and pydefect 0.10.1 for the correction", "known_error": "Hydrogen's levels were 0.09 eV from measured ones on average in eight semiconductors."}, "notes": ["Charges from +1 to −1 were calculated, in a supercell of 60 atoms whose images lie 10.0 Å apart. There, at one mean-value k-point, away from Γ, VASP relaxed twelve defect structures with PBEsol, and then, with r²SCAN, the best at each charge that the defect held. A relaxation stops, often at its first step in the second functional, once it is predicted to gain under 4 meV more in the first or 8 meV in the second, and that gain is counted. One that runs out of steps may have up to 50 meV left. The size correction (after Kumagai and Oba) uses a static permittivity of 7 to 42 by axis.", "Only its likeliest places were calculated, so a lower one may have been missed. Only the nearest neighbours are listed, so longer bonds may be left out.", "The remaining notes are on the crystal's structure and ground state.", "The gap in r²SCAN is typically 20 to 30% too narrow, by our tests."], "caution": "Some of these results are doubtful; see the notes after them.", "structure": {"cell": {"a": 3.789, "b": 14.504, "c": 9.967}, "sites": [["Rb", "4c", 0, 0.2624, 0.25], ["Li", "4c", 0, 0.5432, 0.25], ["Hf", "4a", 0, 0, 0], ["S", "4c", 0, 0.9517, 0.25], ["S", "8f", 0, 0.3837, 0.5433]], "relaxed_in": "r²SCAN", "starting_structure": "a calculated one, made by putting other elements into a structure from the Materials Project or the Crystallography Open Database and relaxing it with the learned potential PET-OMat"}, "values": {"host_band_gap_eV": 2.51, "stable_charges": [1, -1], "transition_levels": [{"charges": "+1/-1", "above_valence_band_eV": 2.01, "below_conduction_band_eV": 0.5}]}, "ground_state": {"method": "r²SCAN", "program": "our DFT code", "energy_above_hull_meV_per_atom": 6, "magnetic_order": "none"}, "notes_on_the_results": {"notes": ["VASP then ran HSE06 on four of the defect's structures and on the perfect cell, with the atoms held. Those are the states that were stable in r²SCAN or might become so, and the hybrid hasn't tested any other charge. The valence-band top is the perfect cell's highest level, moved by r²SCAN's step from its k-point to the true top, and the gap of 2.5 eV is HSE06's by our DFT code. These values leave out spin–orbit coupling, which narrows the ground state's gap by 0.02 eV.", "As the Fermi level rises through the gap, the defect's charge goes from +1 to −1. (+1/−1) lies 2.01 eV above the valence-band top and 0.50 eV below the conduction-band bottom. It takes more than one electron at once (negative U), and there the charge 0 lies 0.49 eV higher by a hydrogen-like estimate.", "Counting from the valence-band top, the study from r²SCAN's energies, in the same gap, has (+1/−1) at 1.97 eV.", "At a charge of +1, it has 1 S at 1.33 Å. At a charge of −1, it has 1 Hf at 1.82 Å, 2 Li at 2.18 Å and 1 Rb at 2.59 Å.", "HSE06 often makes so wide a gap too narrow, by a few tenths of an eV or, in the widest, by over 2 eV, so levels may lie further from one edge or both than is given, and one just inside the true gap may be missed.", "Another form of this crystal is 2 meV per atom lower, so this one may be unstable to a distortion that this supercell can't hold."]}, "run_times": {"this_property": ["Our DFT code, r²SCAN single point (12 atoms, 48 k-points): 9 s on 4 vCPUs (AMD EPYC).", "Our DFT code, HSE06 single point with band energies (12 atoms, 48 k-points, bands at 3 k-points): 77 s on 16 vCPUs (AMD EPYC).", "Our DFT code, r²SCAN single point with band energies (12 atoms, 80 k-points, bands at 4 k-points): 11 s on 4 vCPUs (AMD EPYC).", "Our DFT code, r²SCAN DFPT Γ-point phonons, permittivity and Born charges with their ground state (12 atoms, 81 k-points, 375-point k-mesh for the density and further k-points of its own for the field's response): 87 s on 16 vCPUs (AMD EPYC).", "pydefect, finite-size charge corrections, 20 runs: 2 to 4 s each on 4 vCPUs (Intel Xeon), summing to 51 s.", "Its runs, timed or not, include those on the perfect crystal, and the semilocal search for the defect's structures."]}}